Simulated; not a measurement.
{"formula": "BaAg4Sb3", "space_group": "P4/mmm", "property": "Mössbauer parameters", "of": {"nucleus": "121Sb"}, "method": {"name": "r²SCAN+rVV10", "program": "dft", "known_error": "In our tests its isomer shifts missed 16 measured ones by 0.5 mm/s on average, and its quadrupole couplings missed 83 measured ones of various elements, three of them Sb's, by 10% in the median."}, "notes": ["The parameters are for atoms at rest. Velocities are for the γ ray of 37.13 keV. The coupling is eQVzz, for the ground level's tabulated quadrupole moment Q of −543 mb (Stone, IAEA, INDC(NDS)-0833, 2021). A site's number counts its element's sites in the structure's order.", "The isomer shift is against InSb, from the density at the nucleus by a straight line that is fitted to the measured shifts of 16 sites. In our tests that line put InSb itself at +0.47 mm/s, and not at zero. How well it ranks similar crystals hasn't been tested.", "Spin–orbit coupling is left out, which can move the gradients at and beside Sb. In our tests it moved some heavy elements' by next to nothing, and Bi's in Bi₂Se₃ by over half."], "caution": "Some of these results are doubtful; see the notes after them.", "values": {"sites": {"Sb1": {"isomer_shift_mm_per_s": 0.55, "quadrupole_coupling_mm_per_s": 0.61, "Vzz_1e21_V_per_m2": -1.39, "asymmetry": 0, "Vzz_axis": "along c"}, "Sb2": {"isomer_shift_mm_per_s": 0.21, "quadrupole_coupling_mm_per_s": -12.22, "Vzz_1e21_V_per_m2": 27.9, "asymmetry": 0, "Vzz_axis": "along c (towards a neighbouring Sb)"}}, "mean_isomer_shift_mm_per_s": 0.32}, "structure": {"cell": {"a": 4.828, "c": 8.743}, "sites": [["Ba", "1a", 0, 0, 0], ["Ag", "4i", 0, 0.5, 0.328], ["Sb", "1b", 0, 0, 0.5], ["Sb", "2h", 0.5, 0.5, 0.1624]], "relaxed_in": "r²SCAN+rVV10", "starting_structure": "a calculated one from the Alexandria database"}, "ground_state": {"method": "r²SCAN+rVV10", "program": "dft", "energy_above_hull_meV_per_atom": 51, "magnetic_order": "none"}, "notes_on_the_results": {"notes": ["At Sb1, a coarser mesh of k-points changes the quadrupole coupling by 0.10 mm/s.", "By Löwdin's projections, Sb1's valence shell holds 1.73 s and 4.12 p electrons, of which the p orbital along the axis of Vzz holds 1.36 electrons, and the two across it 1.38 each on average; Sb2's valence shell holds 1.64 s and 3.77 p electrons, of which the p orbital along the axis of Vzz holds 1.02 electrons, and the two across it 1.37 each on average. These counts move charge from anions to cations, so they compare only between sites with like neighbours, and to about 0.03 electron. In our tests such counts followed large changes of a gradient, but not always those of about 10%. In a few test crystals an s electron was worth about −19 mm/s of shift, and a p electron +1."]}, "run_times": {"this_property": ["r²SCAN+rVV10 single point with electric field gradients, 2 runs (8 atoms): 9 s (968 k-points) and 14 s (1,960 k-points) on 16 vCPUs (AMD EPYC).", "r²SCAN+rVV10 single point (8 atoms, 400 k-points): 23 s on 4 vCPUs (AMD EPYC).", "Together these used 7.7 vCPU-minutes."]}}